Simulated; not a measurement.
{"formula": "CuSe2", "space_group": "Pa-3", "property": "pair of antisites", "of": {"defect": "Cu and Se on each other's sites", "charge": 0}, "method": {"name": "r²SCAN supercell, relaxed in a fixed cell", "program": "dft", "known_error": "It wasn't checked against measurement; in our tests larger cells changed it by up to 0.52 eV, and may change it by more where the two atoms aren't neighbours or leave their sites."}, "notes": ["Two nearby atoms of unlike elements, from among Cu and Se, were exchanged in a supercell of 48 atoms that repeats every 10.6 Å, and all atoms were relaxed in the fixed cell.", "The remaining notes are on the crystal's structure and ground state.", "The measured crystal that matches it was made under high pressure, and may be only metastable at normal pressure.", "A real form can lie above another if it is made at high pressure or temperature. DFT can also misrank two forms, as r²SCAN puts rutile above anatase, and hcp Co above bcc."], "caution": "The crystal's structure or ground state is in some doubt; see the notes after the results.", "values": {"energy_to_exchange_two_nearby_atoms_eV": 1.78}, "structure": {"cell": {"a": 6.132}, "sites": [["Cu", "4a", 0, 0, 0], ["Se", "8c", 0.3901, 0.3901, 0.3901]], "relaxed_in": "r²SCAN", "starting_structure": "a measured one from the Crystallography Open Database"}, "ground_state": {"method": "r²SCAN", "program": "dft", "energy_above_hull_meV_per_atom": 9, "magnetic_order": "none"}, "notes_on_the_results": {"notes": ["The pair is Cu–Se (2.58 Å), whose exchange takes 1.78 eV.", "The mean distance to the atoms that were nearest to each site goes from 2.58 to 2.74 Å with Se on Cu's site (1 Cu and 5 Se, which end at 2.45 to 3.20 Å) and from 2.51 to 2.55 Å with Cu on Se's site (2 Se and 2 Cu, which end at 2.37 to 2.78 Å). Those atoms are each site's nearest before the swap, and needn't be so afterwards. The only distance that shortens by 0.4 Å or more, to under 3.6 Å, is Cu–Se, from 3.51 to 2.48 Å. One Se atom moves by 0.8 Å.", "One Se lies 6.0 Å away, about as far as the supercell reaches, yet its bond to one Cu, which is 4.3 Å from the defect, goes from 2.58 to 2.47 Å. So the distortion may be that of the defect and its copies together, and a lone one's may differ. A learned potential (PET-OMat) gave DFT its first guess, and found no other low minimum by pushing the atoms around this pair, leaving aside any in which it goes back. The relaxation kept any symmetry that the pair has, which may be all that stops its atoms from going back.", "The remaining notes are on the crystal's structure and ground state.", "Another structure of this formula, a measured one (COD 4105298) in space group Pnnm, lies 6 meV per atom below the crystal."]}, "run_times": {"this_property": ["The learned potential PET-OMat, relaxations of a supercell with an antisite pair (48 atoms, 1 defect position): 55 s on 16 vCPUs (AMD EPYC).", "r²SCAN relaxation in a fixed cell, 2 runs (48 atoms, 3×3×3 k-mesh): 3.8 min (6 steps) and 5.4 min (7 steps) on 16 vCPUs (Intel Xeon).", "r²SCAN single point, 3 runs (48 atoms): from 95 s (3×3×3 k-mesh, spin-polarised) to 9.8 min (6×6×6 k-mesh) on 16 vCPUs, summing to 14 min.", "r²SCAN single point, 2 runs (12 atoms): 13 s (108 k-points) and 42 s (864 k-points) on 4 vCPUs (Intel Xeon).", "Together these used 6.4 vCPU-hours.", "Its runs, timed or not, include those on the perfect crystal."]}}